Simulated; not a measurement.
{"what": "The least recoil energy that knocks Ga off a surface, as in sputtering and in the ion step of plasma atomic layer etching", "surface": "bare GaP(110)", "kick": "It's given to the Ga atom, along the outward normal.", "series": "Other records change the material, its ending, the modifier, its coverage, the kicked atoms or the angle.", "method": "Born–Oppenheimer molecular dynamics in plane-wave PAW DFT, with r²SCAN in VASP, a cutoff of 400 eV and no dipole correction. It has a shifted 2×2 mesh, Gaussian smearing of 0.08 eV, whose free energy it follows, and the PAW files Ga_d and P.", "search": "The kicked atoms are given one common velocity, and the rest start still, at 0 K. Velocity Verlet moves them on VASP's forces, with no thermostat and a time step that keeps each move under about 0.1 Å. As bonds stretch, the electrons are solved again from spin-polarised starts, and a lower state is taken. A trial near the threshold then goes back to about where that state became the lower. The energy that it still gains is added to the outward motion of the kicked atoms and their ligands. A trial ends once the leading atom has turned back, or has come clear, with whatever it carries, by 2.5 Å more than the covalent radii's sum and at least 4 Å, or by 0.8 Å less once it's over the whole slab and pulled by under 0.2 eV/Å. One that does neither in 1.6 ps or 700 steps, or that nears the slab's next image, counts as not leaving. One that is clear counts as leaving if it has energy to spare. That is its kinetic energy along the normal, less the binding that remains and the numerical drift of the total energy, of which a hot molecule, or one with atoms that weren't kicked, is charged only its rise's share. The binding comes from the slab and the fragment calculated apart, each neutral and as it stands. Kicks are tried until one that takes it off and one that doesn't lie within 6%. That assumes that a stronger kick never does less, which can fail where the atom runs into others or can take them with it. Where that seemed likely, a weaker kick was tried too.", "limits": "This is one site and one direction, and counts only the first flight. What leaves is taken to be neutral, and the electrons stay in their lowest state that was found. Their total spin is free to change, which a real flight may be too quick for, and would then cost more. There are no vibrations, which would spread the threshold, and no spin–orbit coupling, which would lower it for a heavy open-shell atom. It isn't the ion energy at which sputtering begins, since an ion passes on only part of its energy, and that has to be turned outwards.", "check_against_measurements": "Three thresholds in r²SCAN were checked against electron-beam damage. A threshold's largest part is the energy to free an atom, which was checked by 24 elements' cohesive energies, without zero-point or spin–orbit terms. In r²SCAN those are a mean of 0.36 eV (6%) off, and the differences between elements 0.51 eV (25%), of which 94% have the right sign. The three thresholds meet the marks that were set beforehand, and those differences miss theirs, of 20%. Neither check has a surface of this sort, so it's unchecked.", "slab": "Ga₃₀P₃₀, over 125 Å². The slab was cut from the bulk crystal, with 5 atomic layers and a bare, relaxed back. The lowest 2 are held. Its lattice is r²SCAN+rVV10's, from our DFT code. Its free atoms were relaxed in r²SCAN in VASP, to a largest force of 0.03 eV/Å.", "threshold_in_r²SCAN": {"eV": 6.88, "between_eV": [6.733, 7.103], "found": "where the spare energy vanishes, by interpolation", "the_Ga_leaves_just_above_it_as": "Ga", "ratio_to_the_frozen_removal_energy": 1.08}, "the_kicked_atoms": {"about": "In r²SCAN, before the kick. Bonds are judged by distance, up to 1.25 times the covalent radii's sum, but none is counted between a compound's cations, and only one for an H on a non-metal. Bader's charges scatter by about 0.1 e between like atoms.", "kicked_mass_Da": 69.7, "depth_of_the_Ga_under_the_highest_atom_Å": 0.6, "bonds_to_the_rest_Å": {"Ga–P": [2.31, 2.31, 2.32]}, "Bader_charges_e": {"the_kicked_Ga": 0.79, "mean_of_the_atoms_that_hold_it": {"P": -0.79}}, "the_slab's_gap_on_these_k_points_eV": 1.87}, "frozen_removal_energy": {"about": "The energy to take the kicked atoms far away with every atom frozen, theirs and the slab's, as single points on the r²SCAN structure. The slab and the free atoms are each neutral, and each the lowest that a few starting spins led to. The other methods start from r²SCAN's electronic states, and only rVV10 has long-range dispersion. Nothing relaxes, so it's more than a desorption energy.", "eV": {"r²SCAN": 6.34, "r²SCAN+rVV10": 6.54, "PBEsol": 6.65, "RPBE": 5.53, "HSE06": 6.38}, "the_methods": "agree that it costs energy", "spread_eV": 1.12, "spread_%_of_r²SCAN's": 17.7, "moments_in_r²SCAN_μB": {"free Ga": 1, "the slab that is left": 1.0}}, "trials_in_r²SCAN": [{"kick_eV": 6.733, "outcome": "Ga comes clear, but would fall back", "after_fs": 209, "steps_calculated": 64, "highest_rise_Å": 4.89, "kinetic_energy_along_the_normal_eV": 0.45, "binding_that_remains_eV": 0.52, "spare_eV": -0.14, "gained_by_changes_of_spin_state_eV": 0.02, "drift_of_the_total_energy_%_of_the_kick": 1.0}, {"kick_eV": 7.103, "outcome": "Ga leaves", "after_fs": 189, "steps_calculated": 61, "highest_rise_Å": 4.97, "kinetic_energy_along_the_normal_eV": 0.84, "binding_that_remains_eV": 0.56, "spare_eV": 0.21, "gained_by_changes_of_spin_state_eV": 0.02, "drift_of_the_total_energy_%_of_the_kick": 1.0}, {"kick_eV": 7.494, "outcome": "Ga leaves", "after_fs": 172, "steps_calculated": 59, "highest_rise_Å": 4.99, "kinetic_energy_along_the_normal_eV": 1.3, "binding_that_remains_eV": 0.67, "spare_eV": 0.54, "gained_by_changes_of_spin_state_eV": 0.02, "drift_of_the_total_energy_%_of_the_kick": 1.2}, {"kick_eV": 9.182, "outcome": "Ga leaves", "after_fs": 134, "steps_calculated": 58, "highest_rise_Å": 4.98, "kinetic_energy_along_the_normal_eV": 3.05, "binding_that_remains_eV": 0.9, "spare_eV": 2.19, "gained_by_changes_of_spin_state_eV": 0.02, "drift_of_the_total_energy_%_of_the_kick": -0.4}], "the_slowest_flight_that_left": {"about": "In r²SCAN, after the kick of 7.103 eV. The rise, the kinetic energy and the pull are along the normal, for the centre of mass of the kicked atoms with any ligands that hung on them, less any that have broken away. Their moment is that within the PAW spheres, which hold only part of it.", "columns": ["fs", "rise_Å", "kinetic_energy_eV", "the_cell's_potential_energy_eV", "pull_back_eV_per_Å", "moment_μB"], "rows": [[13.39, 0.58, 6.23, 0.82, 2.36, 0.0], [24.66, 1.02, 5.03, 1.86, 2.85, 0.0], [40.1, 1.56, 3.79, 2.92, 1.27, 0.01], [54.31, 2.0, 3.41, 3.38, 0.71, 0.0], [72.34, 2.54, 2.98, 3.83, 0.88, 0.0], [91.89, 3.08, 2.43, 4.38, 1.07, 0.0], [109.97, 3.52, 1.95, 4.89, 1.11, 0.0], [134.38, 4.05, 1.43, 5.31, 0.91, 0.0], [159.42, 4.51, 1.04, 5.61, 0.7, 0.0]], "hardest_pull_eV_per_Å": 2.85, "at_a_rise_of_Å": 1.02, "as_Ga_comes_clear": {"angle_from_the_normal_deg": 10, "kinetic_energy_of_its_sideways_motion_eV": 0.03, "kinetic_energy_of_the_slab_eV": 0.58, "largest_move_of_an_atom_of_the_slab_Å": 0.57}}, "least_energy_of_a_particle_that_could_give_the_kick": {"about": "By the kinematics of one elastic head-on collision, from the r²SCAN threshold. They hold only for one direct hit from behind the atom, as by an electron that has crossed a thin foil, and aren't thresholds for a plasma's ions.", "an_ion_eV": {"He": 33.5, "Ne": 9.88, "Ar": 7.43, "Kr": 6.94, "Xe": 7.59}, "an_electron_keV": 185.0}, "tests_of_the_method": {"The frozen removal energy in r²SCAN on a Γ-centred 3×3 mesh": {"eV": 6.34, "difference_eV": -0.01, "difference_%": -0.1}}, "structure": {"about": "In Å, with atoms counted from 0.", "cell": [[11.533, 0.0, 0.0], [0.0, 10.874, 0.0], [0.0, 0.0, 22.1]], "symbols": ["Ga", "Ga", "Ga", "Ga", "Ga", "Ga", "P", "P", "P", "P", "P", "P", "Ga", "Ga", "Ga", "Ga", "Ga", "Ga", "P", "P", "P", "P", "P", "P", "Ga", "Ga", "Ga", "Ga", "Ga", "Ga", "P", "P", "P", "P", "P", "P", "Ga", "Ga", "Ga", "Ga", "Ga", "Ga", "P", "P", "P", "P", "P", "P", "Ga", "Ga", "Ga", "Ga", "Ga", "Ga", "P", "P", "P", "P", "P", "P"], "positions": [[7.688, 0.375, 2.609], [7.689, 5.813, 2.609], [0.0, 0.376, 2.609], [0.0, 5.812, 2.609], [3.845, 0.375, 2.609], [3.844, 5.813, 2.609], [9.61, 1.507, 2.0], [9.611, 6.945, 2.001], [1.923, 1.507, 2.0], [1.922, 6.945, 2.001], [5.767, 1.509, 2.0], [5.767, 6.945, 2.0], [9.61, 2.694, 4.054], [9.611, 8.131, 4.055], [1.923, 2.694, 4.054], [1.922, 8.131, 4.055], [5.767, 2.695, 4.055], [5.767, 8.131, 4.055], [0.0, 4.058, 4.123], [0.0, 9.496, 4.125], [3.844, 4.06, 4.124], [3.844, 9.496, 4.125], [7.689, 4.06, 4.124], [7.689, 9.496, 4.125], [0.0, 5.431, 6.059], [0.0, -0.005, 6.06], [3.848, 5.44, 6.048], [3.848, 0.003, 6.048], [7.685, 5.44, 6.048], [7.685, 0.003, 6.048], [1.922, 6.815, 6.052], [1.922, 1.379, 6.052], [5.766, 6.823, 6.051], [5.766, 1.386, 6.051], [9.611, 6.815, 6.052], [9.61, 1.379, 6.052], [1.928, 8.133, 8.046], [1.928, 2.696, 8.046], [5.766, 8.139, 8.043], [5.767, 2.702, 8.043], [9.605, 8.133, 8.046], [9.605, 2.696, 8.046], [3.845, 9.503, 7.98], [3.845, 4.067, 7.98], [7.688, 9.503, 7.979], [7.688, 4.067, 7.98], [0.0, 9.493, 7.987], [0.0, 4.057, 7.986], [3.843, 0.378, 9.508], [3.843, 5.815, 9.508], [7.689, 0.378, 9.508], [7.689, 5.815, 9.508], [-0.001, 0.379, 9.502], [-0.001, 5.816, 9.501], [5.766, 1.511, 10.101], [5.766, 6.948, 10.102], [9.611, 1.51, 10.109], [9.611, 6.947, 10.108], [1.921, 1.51, 10.108], [1.921, 6.947, 10.108]], "held_atoms": [0, 1, 2, 3, 4, 5, 6, 7, 8, 9, 10, 11, 12, 13, 14, 15, 16, 17, 18, 19, 20, 21, 22, 23], "kicked_atoms": [48], "direction_of_the_kick": [0, 0, 1], "moves_of_over_0.2_Å_by_the_end_of_the_trial_at_7.103_eV": {"P 42": [0.0, 0.31, 0.26], "Ga 48": [-0.06, 0.09, 4.97], "P 54": [-0.17, -0.54, -0.11], "P 58": [0.17, -0.53, -0.1]}}, "run_times": ["r²SCAN relaxation in VASP (60 atoms): 876 s on 32 vCPUs (AMD EPYC).", "single point in VASP (r²SCAN), 8 runs (59 to 60 atoms): 242 to 1,432 s each on 32 vCPUs (AMD EPYC, Intel Xeon).", "single points of a free atom or molecule in VASP, in several spin states (r²SCAN) (1 atoms): 47 s on 16 vCPUs (AMD EPYC).", "a leg of a r²SCAN trajectory in VASP, 12 runs (60 atoms): 2,625 to 5,000 s each on 32 vCPUs (AMD EPYC, Intel Xeon).", "single points in VASP (r²SCAN, r²SCAN+rVV10, PBEsol, RPBE), 2 runs (59 to 60 atoms): 250 to 579 s each on 32 vCPUs (Intel Xeon).", "single points of a free atom or molecule in VASP, in several spin states (r²SCAN, r²SCAN+rVV10, PBEsol, RPBE) (1 atoms): 77 s on 16 vCPUs (AMD EPYC).", "r²SCAN single point in VASP, with Bader's charges by critic2 (60 atoms): 166 s on 32 vCPUs (AMD EPYC).", "single points in VASP (r²SCAN, HSE06), 2 runs (59 to 60 atoms): 3,211 to 4,795 s each on 32 vCPUs (AMD EPYC).", "single points of a free atom or molecule in VASP, in several spin states (r²SCAN, HSE06) (1 atoms): 73 s on 16 vCPUs (AMD EPYC)."]}